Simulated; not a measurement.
{"formula": "Rb3Cu2Cl7", "space_group": "Ccce", "property": "altermagnetism and spin splitting", "method": {"name": "r²SCAN+U+rVV10 (U = 3 eV on Cu)", "program": "dft", "known_error": "Its classing of a given order agreed with a second analysis for all 137 antiferromagnets in our tests, so it is as sure as the calculated order and structure."}, "notes": ["In the calculated order, spins are opposed in all of the Cu–Cu pairs at 4.79 Å and in none at 5.01 Å. The real crystal's pattern can be another.", "The remaining notes are on the crystal's structure and ground state.", "In our tests on five chlorides and bromides, the gap in r²SCAN with a U was up to 1.5 eV too narrow.", "r²SCAN+U+rVV10 can choose the wrong magnetic order, or give one to a crystal that really has none."], "values": {"is_altermagnet": false, "largest_spin_moment_within_a_sphere_μB": 0.54, "best_other_order_less_best_altermagnet_meV_per_magnetic_atom": -15}, "structure": {"origin_choice": 2, "cell": {"a": 7.083, "b": 24.897, "c": 7.083}, "sites": [["Rb", "4a", 0, 0.25, 0.25], ["Rb", "8f", 0, 0.0705, 0.25], ["Cu", "8f", 0, 0.6539, 0.25], ["Cl", "4b", 0, 0.25, 0.75], ["Cl", "8f", 0, 0.56, 0.25], ["Cl", "16i", 0.2243, 0.1569, 0.5257]], "relaxed_in": "r²SCAN+U+rVV10 (U = 3 eV on Cu)", "starting_structure": "a measured one from the Crystallography Open Database"}, "ground_state": {"method": "r²SCAN+U+rVV10", "program": "dft", "energy_above_hull_meV_per_atom": 0, "magnetic_order": "antiferromagnetic"}, "notes_on_the_results": {"notes": ["It isn't an altermagnet, since an inversion takes one spin's atoms to the other's, which makes the two spins' bands the same at every k-point. Of the orders that were searched, the best altermagnet lies 15 meV per Cu higher. That compares the best order of each sort on the structure and k-points of the search's rougher runs, and so leaves out what each gains by relaxing."]}}